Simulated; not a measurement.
{"formula": "InAlO3", "space_group": "Pnma", "property": "band gap", "method": {"name": "HSE06, without phonons or spin–orbit coupling, but for the values that name the coupling", "program": "dft"}, "caution": "The crystal's structure or ground state is in some doubt; see the notes after the results.", "values": {"band_gap_eV": 4.13, "gap_type": "direct", "valence_top_at": "Γ", "conduction_bottom_at": "Γ", "least_direct_gap_eV": 4.13, "band_gap_with_spin_orbit_eV": 4.13}, "structure": {"cell": {"a": 5.243, "b": 7.387, "c": 5.054}, "sites": [["In", "4c", 0.0562, 0.25, 0.4817], ["Al", "4a", 0, 0, 0], ["O", "4c", 0.4557, 0.25, 0.6113], ["O", "8d", 0.2006, 0.5587, 0.6973]], "relaxed_in": "r²SCAN", "starting_structure": "a calculated one from the Open Quantum Materials Database"}, "ground_state": {"method": "r²SCAN", "program": "dft", "energy_above_hull_meV_per_atom": 47, "band_gap_eV": 3.21, "magnetic_order": "none"}, "notes_on_the_results": {"notes": ["Spin–orbit coupling doesn't change the gap in r²SCAN on this structure, and so is taken not to change HSE06's.", "The remaining notes are on the crystal's structure and ground state.", "Another structure of this formula, one from the Materials Project in space group P6_3/mmc, lies 15 meV per atom below the crystal."], "on_the_method": {"known_error": "In our tests on crystals other than halides to which it gave 4 to 6 eV, HSE06 missed 14 measured band gaps by 0.4 eV on average, nearly always too narrow, and 28 edges of absorption by as much, either way."}}, "run_times": {"this_property": ["HSE06 single point with band energies (20 atoms, 36 k-points, bands at 7 k-points): 21 s on 16 vCPUs (AMD EPYC).", "r²SCAN+SOC single point with band energies (20 atoms, 75 k-points, with a search for the band edges over many further k-points): 12 s on 16 vCPUs (AMD EPYC).", "Together these used 8.8 vCPU-minutes.", "Of these, the runs added for a study of the band edges with spin–orbit coupling (methods run: r²SCAN+SOC) used 3.2 vCPU-minutes.", "A calculation may also rest on runs that weren't added for it."]}}